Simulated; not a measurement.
{"film": "amorphous In–Ga–Zn oxide (In:Ga:Zn = 5:1:6)", "defect": "one H in an oxygen vacancy", "method": "Plane-wave PAW DFT in VASP 6.6.1, with the potentials In_d, Ga_d_GW, Zn, O and H, at 450 eV, in a periodic amorphous cell of about 72 metal atoms, made self-consistent at the one k-point (¼, ¼, ¼). Each run begins with a rough one in PBEsol, which in a charged cell gives a BRMIX warning, as it starts from neutral atoms. Every run is a single point at a structure that r²SCAN relaxed in our DFT code, in a cell that a learned potential had quenched. A defect's structure is a minimum from a search about one site. It needn't be the lowest there, nor its charge the stable one. The cell has one defect for about 100 O, and a uniform background cancels any charge. Its O are matched to the perfect film's by the least movement, which also names any vacant site, and a distance from the defect is from the nearest of that site and its H. r²SCAN and LAK are meta-GGAs, and HSE06 is a screened hybrid. A shift is a core electron's binding energy, as XPS sees it, less its element's mean in the perfect cell. An initial-state shift has no hole, and is that of the depth of r²SCAN's 1s level, for the metals too. A shift with the hole comes from the cost in total energy of taking an electron from one atom's O 1s, In 3d, Ga 2p or Zn 2p shell and out of the cell, while the valence electrons relax, without spin, and the atoms and the other core electrons are held. That cost less the 1s level's depth is set against its mean over eight O, or two atoms of that metal, drawn at random from the perfect cell, and the difference is added to the initial-state shift. A defect's cell is aligned with the perfect one on the levels of the half of the atoms that lie furthest from the defect. The atoms described are any hydroxyl's O, the nearest metal to any H on metal and, where electrons are trapped, the nearby metal or pair of metals whose spheres gain most s electrons in r²SCAN. Beside an H, those must also match the metals that hold the electrons in our DFT code. If that leaves no O or no metal, the most changed one is added, which is that within 4 Å whose 1s level the defect moves most, up or down. In, Ga and Zn count as bonded to O within 2.65, 2.35 and 2.5 Å, and to H within 2.45, 2.2 and 2.25, and H to O within 1.3.", "film's_making": "The film is modelled by 7 cubic, periodic and stoichiometric cells of 162 atoms, with no surface and no hydrogen of their own. A learned potential cooled each from a melt, at 10 K/ps from 1,900 to 700 K, at no pressure. 1 more of this film's cells was dropped for beginning to crystallise. r²SCAN relaxed the cells to zero pressure, though a cube keeps a shear stress of about 1 GPa, and aged them: it put a vacancy (neutral, and +2) or a proton at each O, or a hydride beside each metal atom, relaxed, undid that and relaxed again, and kept any form that was over 0.04 eV lower with no O–O or metal–metal bond. A wider search can still find lower ones. A sputtered or ALD film isn't made so, and its structure may differ.", "known_errors": "An initial-state shift can have the wrong sign beside a defect: in our first 450 or so defects, r²SCAN's hole added 0.4 to 1.0 eV at a hydroxyl, and took 0.3 to 1.0 eV from a metal with trapped electrons, 0.2 ± 0.1 from a hydride's metal and 0.1 ± 0.2 from an O beside a vacancy. Beside a charged defect that was alone, with no free carriers, the shifts would be roughly 0.2 eV higher for each positive charge and lower for each negative one, which can be 100% of them, and that isn't added. The few drawn atoms leave the zero of the shifts with a hole unsure by about 0.04 eV, or 8% of a shift of 0.5 eV. In five defects' cells, a cutoff of 600 eV or four k-points moved r²SCAN's shifts by at most 0.01 eV, or 2% of their mean size. Between gases, such shifts were within about 5% of those of PySCF with all electrons, though each metal had only two or three gases. No larger cell was tried, and no second code has repeated a film.", "lab_check": "Against hydroxyls' measured O 1s shifts in eight crystalline hydroxides and oxyhydroxides, r²SCAN's were 14% (0.16 eV) off on average, mostly too small, which passes our bar of 25%. LAK's and HSE06's were 12% off. In amorphous InGaZnO₄, ZnGa₂O₄ and ZnAl₂O₄, seven separations of O 1s from a metal's line, less the same in that metal's own oxide, were 92% (0.23 eV) off in r²SCAN, which misses that bar, though the sources themselves scatter by 0.1 to 0.3 eV. The shifts of metal–metal bonds in GaSe and InSe had the right sign and were 33% too small, but are too few for a test. No shift at a vacancy or a hydride was checked.", "series": "XPS shifts: single H atoms in oxygen vacancies in amorphous In–Ga–Zn oxide (In:Ga:Zn = 5:1:6)", "cell": {"name": "cell 3, site 97", "atoms_with_no_defect": "In30 Ga6 Zn36 O90", "side_Å": 12.78, "film's_density_g/cm³": 6.14}, "charge": "−1", "hydrogen_is": "H on metal", "metals_about_the_vacant_site_in_the_perfect_film": "In4", "atoms_within_4_Å_of_the_defect_or_described_below,_by_their_numbers_in_this_cell,_xyz_in_Å": "the vacant site: -0.60 -0.23 0.84; H 161: 0.00 0.00 0.00; In 15: 0.82 -0.02 1.66; O 107: -0.82 -1.55 1.89; In 17: -1.42 1.04 -0.95; In 11: -0.86 -2.23 -0.13; O 123: -2.53 -0.71 -0.24; O 80: -0.19 2.53 -0.28; In 25: -2.85 -0.69 2.04; O 97: -0.21 -1.62 -2.03; O 151: 2.31 1.18 0.68; O 152: -2.40 1.48 2.55; O 142: 2.65 -1.50 0.40; Zn 37: 1.53 -1.19 -2.64; Ga 34: 3.26 0.06 -0.42; O 91: 1.17 1.43 3.18; Zn 55: 1.67 2.95 -0.02; O 88: 1.71 -1.25 3.13; O 110: 2.66 0.31 -2.12; O 103: -0.67 -0.19 4.45; O 158: -1.99 0.82 -2.92; In 1: -0.01 -2.23 3.92; Zn 70: -0.95 1.73 3.99; Zn 49: -2.50 3.03 1.41; O 111: 0.69 -3.78 0.21; Zn 47: -1.61 -1.15 -3.35; O 94: -3.08 2.48 -0.47", "about_this_form": ["A wider search in r²SCAN has since found a lower form at this site and charge.", "In r²SCAN this form's highest filled level lies over the conduction edge or within 0.3 eV of it, so in a larger cell the band may take its electrons.", "Its H is bonded as at charge +1, and metals nearby trap the two further electrons. Except in Ga-rich films with no In, such forms nearly always lie over their site's form at +1 in HSE06, even with the Fermi level at the conduction edge."], "atoms": [{"line": "O 1s of atom 103", "is": "the most changed O within 4 Å", "neighbours_(and_how_many_O_each_metal_has)": "Zn at 2.00 Å (5 O), In at 2.16 Å (6 O), In at 2.20 Å (6 O), In at 2.21 Å (6 O)", "from_the_defect_Å": 3.61, "in_the_perfect_film": "Zn at 2.05 Å (4 O), In at 2.24 Å (6 O), In at 2.26 Å (6 O), In at 2.32 Å (6 O), In at 2.63 Å (6 O)", "moved_from_there_Å": 0.35, "initial-state_shift_in_r²SCAN_eV": -0.45, "of_which_the_change_from_the_perfect_film_eV": -0.48, "shift_with_the_hole_eV": {"r²SCAN": -0.54, "LAK": -0.57, "HSE06": -0.56}}, {"line": "In 3d of atom 15", "is": "the nearest metal to an H on metal", "neighbours": "O at 2.11, 2.13, 2.15 and 2.25 Å; H at 1.85 Å; nearest metal Ga at 3.20 Å", "from_the_defect_Å": 1.65, "in_the_perfect_film": "O at 1.99, 2.06, 2.07 and 2.09 Å; nearest metal In at 3.11 Å", "moved_from_there_Å": 0.37, "initial-state_shift_in_r²SCAN_eV": 0.35, "of_which_the_change_from_the_perfect_film_eV": 0.33, "shift_with_the_hole_eV": {"r²SCAN": 0.1, "LAK": 0.12, "HSE06": 0.09}}, {"line": "In 3d of atom 25", "is": "a metal with a share of the trapped electrons", "neighbours": "O at 2.22, 2.27, 2.31 and 2.62 Å; nearest metal Zn at 2.91 Å", "from_the_defect_Å": 2.6, "in_the_perfect_film": "O at 2.07, 2.09, 2.19, 2.24, 2.28 and 2.63 Å; nearest metal Zn at 3.02 Å", "moved_from_there_Å": 0.5, "s_electrons_gained_in_r²SCAN": 0.27, "initial-state_shift_in_r²SCAN_eV": 0.37, "of_which_the_change_from_the_perfect_film_eV": -0.08, "shift_with_the_hole_eV": {"r²SCAN": -0.66, "LAK": -0.63, "HSE06": -0.78}}], "other_atoms_within_4_Å": {"columns": "the atom (and its neighbours), its distance from the defect in Å, its initial-state shift in r²SCAN, and the change in that from the perfect film, in eV", "rows": ["O 107 (In4) 1.71 0.20 0.12", "In 17 (4 O and 1 H, was 6 O) 2.00 0.35 0.28", "In 11 (5 O and 1 H, was 6 O) 2.24 0.17 0.01", "O 123 (In4) 2.27 0.39 0.36", "O 80 (InZn2) 2.55 -0.52 0.14", "O 97 (InZn2, was In2Zn2) 2.61 -0.10 -0.20", "O 151 (In2GaZn) 2.68 0.04 -0.16", "O 152 (InZn3) 3.02 0.28 -0.14", "O 142 (In2Ga) 3.07 0.15 -0.05", "Zn 37 (4 O) 3.27 0.02 -0.21", "Ga 34 (4 O) 3.29 -0.23 0.04", "O 91 (In3Zn, was In3) 3.36 -0.39 -0.02", "Zn 55 (4 O) 3.39 -0.03 0.05", "O 88 (In4) 3.40 -0.23 -0.30", "O 110 (GaZn2) 3.41 -0.12 -0.03", "O 158 (InZn2) 3.63 -0.09 0.15", "In 1 (6 O) 3.72 -0.42 -0.10", "Zn 70 (5 O, was 4 O) 3.72 0.03 -0.06", "Zn 49 (4 O) 3.81 0.33 0.19", "O 111 (In3Zn) 3.83 0.50 -0.10", "Zn 47 (5 O) 3.89 -0.10 0.06", "O 94 (InZn3) 3.90 0.52 0.26"]}, "initial-state_shifts_in_r²SCAN_of_the_cell's_89_O": {"mean_change_from_the_perfect_film_of_the_14_within_4_Å_eV": -0.03, "greatest_eV": {"here": 0.92, "at_the_same_sites_in_the_perfect_film": 0.88}, "number_over_+0.8_eV": {"here": 2, "at_the_same_sites_in_the_perfect_film": 2}}, "rough_addition_to_the_shifts_beside_the_defect_if_it_were_alone,_with_no_background_or_free_carriers,_as_a_point_charge_in_the_film's_calculated_static_permittivity_eV": -0.19, "mean_seconds_for_one_hole_on_16_vCPUs,_with_the_last_two_starting_from_r²SCAN's_orbitals": {"the start in PBEsol": 304, "r²SCAN": 407, "LAK": 519, "HSE06": 3153}, "run_times": ["r²SCAN ground state, with core levels and field gradients, in VASP, 2 runs (162 atoms): 588 to 805 s each on 16 vCPUs (AMD EPYC).", "single points with a core hole in r²SCAN, then LAK, then HSE06, in VASP, 3 runs (162 atoms): 4,175 to 4,522 s each on 16 vCPUs (AMD EPYC).", "LAK ground state, with core levels and field gradients, in VASP (162 atoms): 530 s on 16 vCPUs (AMD EPYC).", "HSE06 ground state, with core levels and field gradients, in VASP (162 atoms): 2,305 s on 16 vCPUs (AMD EPYC)."]}